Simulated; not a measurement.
{"material": "ZnSe₀.₉₃₇₅Te₀.₀₆₂₅/Si₀.₁₂₅Ge₀.₈₇₅ on GaAs(110)", "family": "junctions between semiconductors of different families", "design": {"substrate": "GaAs", "face": "110", "first": "ZnSe0.9375Te0.0625", "second": "Si0.125Ge0.875"}, "junction": "ZnSe₀.₉₃₇₅Te₀.₀₆₂₅/Si₀.₁₂₅Ge₀.₈₇₅ on GaAs(110)", "substrate": "GaAs", "face": "110", "method": "VASP. Each layer is strained to the substrate's lattice and relaxed in r²SCAN+rVV10. Its band edges are HSE06's, plus the shift that spin–orbit coupling gives the valence edge in r²SCAN. A superlattice of the two, relaxed in r²SCAN, lines them up. An alloy's conduction edge is the centre of its lowest unfolded valley. Its valence edge comes from the centre of its cell's three top levels, split again by the standard three-band formula, with its parents' calculated splitting under this strain and the cell's own strength of spin–orbit coupling.", "check_against_measurements": {"summary": "Against 14 measured junctions between families, the barrier for holes missed by 0.38 eV on average and by up to 0.75. Ten have germanium or its tin alloy as one side, six of them from one laboratory, and all ten steps came out too large in size. Only two join a III–V to a II–VI, and both came out about 0.2 eV too small. The other two, with silicon and copper chloride, came out 0.6 eV too small, and silicon-rich layers were left out of these rules after that was seen. Ten were measured on (001), where the offset depends on the interface's make-up, and all were calculated on (110). Barriers for electrons missed by 0.34 on average, their changes were no better than predicting none, and the gaps weren't scored.", "properties": {"barrier for holes": {"bar": "missed, with values 0.38 eV off on average against a bar of 0.34, though its error in a change is 0.17 where predicting no change has 0.49", "least_change_taken_as_resolved": "0.65 eV"}}, "failed": {"barrier for electrons": "an error in a change of 0.34 eV, against a bar of 0.17 and 0.33 for predicting no change"}}, "limits": "The atoms are at rest and the interfaces abrupt. Each layer is taken as coherent and uniform, whether or not it could be grown so. This method's gaps are mostly too small, by up to about 0.3 eV in cubic III–V compounds, 0.5 in cubic II–VI ones and 0.9 in ZnO, so it can close a narrow gap that is really open. Real interfaces between families mix and dope each other, which is left out. Against the centre of the top levels in cells of 256 atoms, in r²SCAN without spin–orbit coupling, an alloy's valence edge was mostly within 0.04 eV, but up to 0.12 too low in alloys of very unlike anions, whose highest, partly localised level lay up to 0.18 above it. The small cell also mixes the valleys, so the conduction edge can lie 0.3 eV above the cell's lowest level, and is then uncertain by about 0.1.", "definition": "A barrier is the step in energy that a carrier meets in passing from the first layer into the second, as the mean of the superlattice's two interfaces. For electrons it is the second layer's conduction edge less the first's, and for holes the first layer's valence edge less the second's.", "barriers_eV": {"HSE06": {"electrons": -0.088, "holes": -1.403}, "HSE06 with spin–orbit coupling": {"electrons": -0.088, "holes": -1.334}}, "alignment_as_calculated": "of type I, with both carriers in the second layer, though its smaller barrier is near enough to zero for the method's error to change the type", "first_layer": {"material": "ZnSe0.9375Te0.0625", "cell": "one special quasirandom structure of 32 atoms", "unstrained_a_by_Vegards_law_A": 5.675, "mean_strain_in_plane_percent": -0.42, "strain_along_growth_axis_percent": 0.32, "mean_tensile_stress_in_plane_GPa": -0.5, "mean_bond_lengths_A": {"Zn–Se": 2.446, "Zn–Te": 2.574}, "band_gap_eV": {"HSE06": 2.325, "HSE06 with spin–orbit coupling": 2.186}, "HSE06_valleys_above_conduction_edge_eV": {"Γ": [0.0], "L": [1.19, 1.19, 1.12, 1.12], "X": [1.34, 1.34, 1.31], "Δ": [1.46, 1.46, 1.43]}, "splitting_of_top_two_valence_bands_from_its_parents_under_this_strain_eV": 0.03, "small_cells_own_highest_level_above_the_valence_edge_eV": 0.005, "structure_before_relaxing": {"cell_A": [[7.992, 0.0, 0.0], [0.0, 11.302, 0.0], [0.0, 0.0, 8.046]], "symbols": ["Zn", "Se", "Zn", "Se", "Zn", "Se", "Zn", "Se", "Zn", "Se", "Zn", "Se", "Zn", "Se", "Zn", "Se", "Zn", "Se", "Zn", "Se", "Zn", "Se", "Zn", "Se", "Zn", "Se", "Zn", "Se", "Zn", "Se", "Zn", "Te"], "positions_A": [[0.0, 0.0, 1.006], [0.0, 1.413, 3.017], [1.998, 2.826, 3.017], [1.998, 4.238, 1.006], [0.0, 0.0, 5.029], [0.0, 1.413, 7.04], [1.998, 2.826, 7.04], [1.998, 4.238, 5.029], [0.0, 5.651, 1.006], [0.0, 7.064, 3.017], [1.998, 8.476, 3.017], [1.998, 9.889, 1.006], [0.0, 5.651, 5.029], [0.0, 7.064, 7.04], [1.998, 8.476, 7.04], [1.998, 9.889, 5.029], [3.996, 0.0, 1.006], [3.996, 1.413, 3.017], [5.994, 2.826, 3.017], [5.994, 4.238, 1.006], [3.996, 0.0, 5.029], [3.996, 1.413, 7.04], [5.994, 2.826, 7.04], [5.994, 4.238, 5.029], [3.996, 5.651, 1.006], [3.996, 7.064, 3.017], [5.994, 8.476, 3.017], [5.994, 9.889, 1.006], [3.996, 5.651, 5.029], [3.996, 7.064, 7.04], [5.994, 8.476, 7.04], [5.994, 9.889, 5.029]]}, "structure_after_relaxing": {"cell_A": [[7.992, 0.0, 0.0], [0.0, 11.302, 0.0], [0.0, 0.0, 8.051]], "symbols": ["Zn", "Se", "Zn", "Se", "Zn", "Se", "Zn", "Se", "Zn", "Se", "Zn", "Se", "Zn", "Se", "Zn", "Se", "Zn", "Se", "Zn", "Se", "Zn", "Se", "Zn", "Se", "Zn", "Se", "Zn", "Se", "Zn", "Se", "Zn", "Te"], "positions_A": [[0.008, 0.001, 1.006], [0.015, 1.438, 2.999], [1.998, 2.857, 3.011], [1.998, 4.235, 1.006], [0.09, 0.089, 5.032], [0.015, 1.438, 7.065], [1.998, 2.857, 7.053], [1.998, 4.24, 5.032], [0.012, 5.63, 1.006], [0.019, 7.031, 3.005], [1.998, 8.478, 3.017], [1.998, 9.881, 1.006], [-0.003, 5.65, 5.032], [0.019, 7.031, 7.059], [1.998, 8.478, 7.047], [1.998, 9.884, 5.032], [3.988, 0.001, 1.006], [3.98, 1.438, 2.999], [5.994, 2.831, 3.019], [5.994, 4.234, 1.006], [3.906, 0.089, 5.032], [3.98, 1.438, 7.065], [5.994, 2.831, 7.046], [5.994, 4.232, 5.032], [3.984, 5.63, 1.006], [3.977, 7.031, 3.005], [5.994, 8.398, 2.931], [5.994, 9.891, 1.006], [3.998, 5.65, 5.032], [3.977, 7.031, 7.059], [5.994, 8.398, 7.134], [5.994, 9.887, 5.032]]}}, "second_layer": {"material": "Si0.125Ge0.875", "cell": "one special quasirandom structure of 32 atoms", "unstrained_a_by_Vegards_law_A": 5.623, "mean_strain_in_plane_percent": 0.5, "strain_along_growth_axis_percent": -0.26, "mean_tensile_stress_in_plane_GPa": 1.0, "mean_bond_lengths_A": {"Ge–Ge": 2.451, "Si–Ge": 2.413, "Si–Si": 2.372}, "band_gap_eV": {"HSE06": 0.834, "HSE06 with spin–orbit coupling": 0.764}, "HSE06_valleys_above_conduction_edge_eV": {"L": [0.02, 0.0, 0.09, 0.09], "Δ": [0.17, 0.16, 0.19], "X": [0.32, 0.29, 0.28], "Γ": [0.3]}, "splitting_of_top_two_valence_bands_from_its_parents_under_this_strain_eV": 0.042, "small_cells_own_highest_level_above_the_valence_edge_eV": 0.005, "structure_before_relaxing": {"cell_A": [[7.992, 0.0, 0.0], [0.0, 11.302, 0.0], [0.0, 0.0, 7.928]], "symbols": ["Si", "Si", "Ge", "Ge", "Ge", "Ge", "Ge", "Si", "Ge", "Ge", "Ge", "Ge", "Ge", "Ge", "Ge", "Si", "Ge", "Ge", "Ge", "Ge", "Ge", "Ge", "Ge", "Ge", "Ge", "Ge", "Ge", "Ge", "Ge", "Ge", "Ge", "Ge"], "positions_A": [[0.0, 0.0, 0.991], [0.0, 1.413, 2.973], [1.998, 2.826, 2.973], [1.998, 4.238, 0.991], [0.0, 0.0, 4.955], [0.0, 1.413, 6.937], [1.998, 2.826, 6.937], [1.998, 4.238, 4.955], [0.0, 5.651, 0.991], [0.0, 7.064, 2.973], [1.998, 8.476, 2.973], [1.998, 9.889, 0.991], [0.0, 5.651, 4.955], [0.0, 7.064, 6.937], [1.998, 8.476, 6.937], [1.998, 9.889, 4.955], [3.996, 0.0, 0.991], [3.996, 1.413, 2.973], [5.994, 2.826, 2.973], [5.994, 4.238, 0.991], [3.996, 0.0, 4.955], [3.996, 1.413, 6.937], [5.994, 2.826, 6.937], [5.994, 4.238, 4.955], [3.996, 5.651, 0.991], [3.996, 7.064, 2.973], [5.994, 8.476, 2.973], [5.994, 9.889, 0.991], [3.996, 5.651, 4.955], [3.996, 7.064, 6.937], [5.994, 8.476, 6.937], [5.994, 9.889, 4.955]]}, "structure_after_relaxing": {"cell_A": [[7.992, 0.0, 0.0], [0.0, 11.302, 0.0], [0.0, 0.0, 7.932]], "symbols": ["Si", "Si", "Ge", "Ge", "Ge", "Ge", "Ge", "Si", "Ge", "Ge", "Ge", "Ge", "Ge", "Ge", "Ge", "Si", "Ge", "Ge", "Ge", "Ge", "Ge", "Ge", "Ge", "Ge", "Ge", "Ge", "Ge", "Ge", "Ge", "Ge", "Ge", "Ge"], "positions_A": [[0.005, 0.027, 1.018], [0.009, 1.393, 2.957], [1.965, 2.816, 2.997], [1.994, 4.235, 0.996], [0.028, -0.003, 4.93], [0.009, 1.392, 6.958], [1.992, 2.84, 6.916], [1.99, 4.227, 4.952], [0.005, 5.655, 0.992], [0.009, 7.067, 2.983], [1.994, 8.504, 2.998], [1.966, 9.922, 0.996], [0.029, 5.625, 4.957], [0.01, 7.067, 6.932], [1.99, 8.51, 6.918], [1.993, 9.898, 4.954], [3.991, 0.004, 0.992], [3.987, 1.416, 2.982], [6.025, 2.786, 2.975], [5.998, 4.234, 0.996], [3.968, -0.025, 4.957], [3.986, 1.416, 6.932], [5.999, 2.809, 6.939], [6.003, 4.227, 4.953], [3.991, 5.649, 0.995], [3.987, 7.072, 2.979], [5.998, 8.474, 2.975], [6.025, 9.921, 0.996], [3.968, 5.619, 4.953], [3.987, 7.073, 6.936], [6.003, 8.48, 6.941], [5.998, 9.898, 4.954]]}}, "superlattice_before_relaxing": {"cell_A": [[7.992, 0.0, 0.0], [0.0, 11.302, 0.0], [0.0, 0.0, 31.966]], "symbols": ["Zn", "Se", "Zn", "Se", "Zn", "Se", "Zn", "Se", "Zn", "Se", "Zn", "Se", "Zn", "Se", "Zn", "Se", "Zn", "Se", "Zn", "Se", "Zn", "Se", "Zn", "Se", "Zn", "Se", "Zn", "Se", "Zn", "Se", "Zn", "Te", "Zn", "Se", "Zn", "Se", "Zn", "Se", "Zn", "Se", "Zn", "Se", "Zn", "Se", "Zn", "Se", "Zn", "Se", "Zn", "Se", "Zn", "Se", "Zn", "Se", "Zn", "Se", "Zn", "Se", "Zn", "Se", "Zn", "Se", "Zn", "Te", "Si", "Si", "Ge", "Ge", "Ge", "Ge", "Ge", "Si", "Ge", "Ge", "Ge", "Ge", "Ge", "Ge", "Ge", "Si", "Ge", "Ge", "Ge", "Ge", "Ge", "Ge", "Ge", "Ge", "Ge", "Ge", "Ge", "Ge", "Ge", "Ge", "Ge", "Ge", "Si", "Si", "Ge", "Ge", "Ge", "Ge", "Ge", "Si", "Ge", "Ge", "Ge", "Ge", "Ge", "Ge", "Ge", "Si", "Ge", "Ge", "Ge", "Ge", "Ge", "Ge", "Ge", "Ge", "Ge", "Ge", "Ge", "Ge", "Ge", "Ge", "Ge", "Ge"], "positions_A": [[0.008, 0.001, 1.006], [0.015, 1.438, 2.999], [1.998, 2.857, 3.011], [1.998, 4.235, 1.006], [0.09, 0.089, 5.032], [0.015, 1.438, 7.065], [1.998, 2.857, 7.053], [1.998, 4.24, 5.032], [0.012, 5.63, 1.006], [0.019, 7.031, 3.005], [1.998, 8.478, 3.017], [1.998, 9.881, 1.006], [7.989, 5.65, 5.032], [0.019, 7.031, 7.059], [1.998, 8.478, 7.047], [1.998, 9.884, 5.032], [3.988, 0.001, 1.006], [3.98, 1.438, 2.999], [5.994, 2.831, 3.019], [5.994, 4.234, 1.006], [3.906, 0.089, 5.032], [3.98, 1.438, 7.065], [5.994, 2.831, 7.046], [5.994, 4.232, 5.032], [3.984, 5.63, 1.006], [3.977, 7.031, 3.005], [5.994, 8.398, 2.931], [5.994, 9.891, 1.006], [3.998, 5.65, 5.032], [3.977, 7.031, 7.059], [5.994, 8.398, 7.134], [5.994, 9.887, 5.032], [0.008, 0.001, 9.058], [0.015, 1.438, 11.051], [1.998, 2.857, 11.063], [1.998, 4.235, 9.058], [0.09, 0.089, 13.084], [0.015, 1.438, 15.117], [1.998, 2.857, 15.105], [1.998, 4.24, 13.084], [0.012, 5.63, 9.058], [0.019, 7.031, 11.057], [1.998, 8.478, 11.069], [1.998, 9.881, 9.058], [7.989, 5.65, 13.084], [0.019, 7.031, 15.11], [1.998, 8.478, 15.099], [1.998, 9.884, 13.084], [3.988, 0.001, 9.058], [3.98, 1.438, 11.051], [5.994, 2.831, 11.07], [5.994, 4.234, 9.058], [3.906, 0.089, 13.084], [3.98, 1.438, 15.117], [5.994, 2.831, 15.097], [5.994, 4.232, 13.084], [3.984, 5.63, 9.058], [3.977, 7.031, 11.057], [5.994, 8.398, 10.982], [5.994, 9.891, 9.058], [3.998, 5.65, 13.084], [3.977, 7.031, 15.11], [5.994, 8.398, 15.185], [5.994, 9.887, 13.084], [0.005, 0.027, 17.121], [0.009, 1.393, 19.06], [1.965, 2.816, 19.1], [1.994, 4.235, 17.098], [0.028, 11.299, 21.033], [0.009, 1.392, 23.061], [1.992, 2.84, 23.019], [1.99, 4.227, 21.055], [0.005, 5.655, 17.095], [0.009, 7.067, 19.086], [1.994, 8.504, 19.1], [1.966, 9.922, 17.099], [0.029, 5.625, 21.06], [0.01, 7.067, 23.034], [1.99, 8.51, 23.021], [1.993, 9.898, 21.057], [3.991, 0.004, 17.095], [3.987, 1.416, 19.085], [6.025, 2.786, 19.078], [5.998, 4.234, 17.099], [3.968, 11.277, 21.06], [3.986, 1.416, 23.035], [5.999, 2.809, 23.042], [6.003, 4.227, 21.055], [3.991, 5.649, 17.098], [3.987, 7.072, 19.082], [5.998, 8.474, 19.078], [6.025, 9.921, 17.099], [3.968, 5.619, 21.056], [3.987, 7.073, 23.038], [6.003, 8.48, 23.044], [5.998, 9.898, 21.057], [0.005, 0.027, 25.052], [0.009, 1.393, 26.991], [1.965, 2.816, 27.031], [1.994, 4.235, 25.03], [0.028, 11.299, 28.964], [0.009, 1.392, 30.993], [1.992, 2.84, 30.951], [1.99, 4.227, 28.986], [0.005, 5.655, 25.026], [0.009, 7.067, 27.018], [1.994, 8.504, 27.032], [1.966, 9.922, 25.031], [0.029, 5.625, 28.992], [0.01, 7.067, 30.966], [1.99, 8.51, 30.953], [1.993, 9.898, 28.988], [3.991, 0.004, 25.027], [3.987, 1.416, 27.017], [6.025, 2.786, 27.009], [5.998, 4.234, 25.03], [3.968, 11.277, 28.991], [3.986, 1.416, 30.967], [5.999, 2.809, 30.974], [6.003, 4.227, 28.987], [3.991, 5.649, 25.03], [3.987, 7.072, 27.013], [5.998, 8.474, 27.01], [6.025, 9.921, 25.031], [3.968, 5.619, 28.987], [3.987, 7.073, 30.97], [6.003, 8.48, 30.975], [5.998, 9.898, 28.988]]}, "superlattice_after_relaxing": {"cell_A": [[7.992, 0.0, 0.0], [0.0, 11.302, 0.0], [0.0, 0.0, 31.966]], "symbols": ["Zn", "Se", "Zn", "Se", "Zn", "Se", "Zn", "Se", "Zn", "Se", "Zn", "Se", "Zn", "Se", "Zn", "Se", "Zn", "Se", "Zn", "Se", "Zn", "Se", "Zn", "Se", "Zn", "Se", "Zn", "Se", "Zn", "Se", "Zn", "Te", "Zn", "Se", "Zn", "Se", "Zn", "Se", "Zn", "Se", "Zn", "Se", "Zn", "Se", "Zn", "Se", "Zn", "Se", "Zn", "Se", "Zn", "Se", "Zn", "Se", "Zn", "Se", "Zn", "Se", "Zn", "Se", "Zn", "Se", "Zn", "Te", "Si", "Si", "Ge", "Ge", "Ge", "Ge", "Ge", "Si", "Ge", "Ge", "Ge", "Ge", "Ge", "Ge", "Ge", "Si", "Ge", "Ge", "Ge", "Ge", "Ge", "Ge", "Ge", "Ge", "Ge", "Ge", "Ge", "Ge", "Ge", "Ge", "Ge", "Ge", "Si", "Si", "Ge", "Ge", "Ge", "Ge", "Ge", "Si", "Ge", "Ge", "Ge", "Ge", "Ge", "Ge", "Ge", "Si", "Ge", "Ge", "Ge", "Ge", "Ge", "Ge", "Ge", "Ge", "Ge", "Ge", "Ge", "Ge", "Ge", "Ge", "Ge", "Ge"], "positions_A": [[0.01, -0.021, 0.941], [0.015, 1.296, 3.031], [1.994, 2.707, 3.0], [1.997, 4.149, 0.999], [0.086, -0.054, 5.054], [0.011, 1.293, 7.083], [1.995, 2.71, 7.042], [1.995, 4.095, 5.023], [0.008, 5.622, 0.939], [0.019, 6.874, 3.045], [1.996, 8.311, 3.026], [1.999, 9.789, 1.039], [7.987, 5.504, 5.061], [0.017, 6.895, 7.072], [1.995, 8.34, 7.039], [1.996, 9.743, 5.025], [3.987, -0.02, 0.962], [3.978, 1.301, 3.042], [5.993, 2.678, 3.031], [5.993, 4.144, 1.031], [3.908, -0.056, 5.055], [3.981, 1.297, 7.076], [5.993, 2.689, 7.042], [5.992, 4.091, 5.034], [3.986, 5.627, 0.932], [3.974, 6.874, 3.043], [5.992, 8.226, 2.904], [5.993, 9.786, 1.0], [3.996, 5.504, 5.061], [3.975, 6.894, 7.074], [5.992, 8.262, 7.107], [5.993, 9.742, 4.996], [0.005, -0.139, 9.074], [0.014, 1.293, 11.076], [1.998, 2.709, 11.041], [1.997, 4.089, 9.043], [0.085, -0.086, 13.096], [0.012, 1.332, 15.143], [2.006, 2.839, 15.176], [2.0, 4.087, 13.056], [0.014, 5.488, 9.06], [0.019, 6.89, 11.057], [1.998, 8.335, 11.041], [1.996, 9.744, 9.044], [7.991, 5.488, 13.07], [0.018, 6.945, 15.074], [1.988, 8.478, 15.172], [2.001, 9.735, 13.044], [3.986, -0.141, 9.058], [3.984, 1.298, 11.045], [5.996, 2.691, 11.042], [5.995, 4.096, 9.043], [3.909, -0.073, 13.059], [3.982, 1.35, 15.07], [5.984, 2.825, 15.156], [5.995, 4.085, 13.043], [3.981, 5.486, 9.064], [3.976, 6.887, 11.065], [5.993, 8.253, 10.949], [5.992, 9.75, 9.034], [4.0, 5.497, 13.09], [3.985, 6.963, 15.098], [6.011, 8.393, 15.28], [5.99, 9.726, 13.057], [0.008, 0.082, 17.19], [0.009, 1.548, 19.057], [1.964, 2.967, 19.129], [1.996, 4.277, 17.071], [0.027, 11.441, 21.025], [0.01, 1.543, 23.047], [1.993, 2.989, 23.035], [1.991, 4.373, 21.074], [0.01, 5.675, 17.205], [0.01, 7.242, 19.084], [1.994, 8.676, 19.114], [1.949, 9.976, 17.042], [0.029, 5.769, 21.046], [0.01, 7.212, 23.025], [1.989, 8.656, 23.035], [1.993, 10.046, 21.076], [3.994, 0.022, 17.183], [3.989, 1.577, 19.075], [6.03, 2.941, 19.09], [5.999, 4.283, 17.047], [3.97, 11.421, 21.049], [3.986, 1.565, 23.025], [5.999, 2.958, 23.054], [6.002, 4.373, 21.068], [3.989, 5.669, 17.218], [3.989, 7.251, 19.081], [6.0, 8.648, 19.114], [6.048, 9.976, 17.07], [3.968, 5.765, 21.042], [3.986, 7.218, 23.028], [6.002, 8.622, 23.067], [5.999, 10.044, 21.094], [0.005, 0.176, 25.033], [0.009, 1.538, 26.965], [1.965, 2.956, 27.039], [1.994, 4.382, 25.043], [0.029, 11.461, 28.934], [0.012, 1.449, 31.015], [1.999, 2.861, 30.841], [1.991, 4.391, 28.981], [0.006, 5.801, 25.017], [0.008, 7.21, 27.007], [1.993, 8.645, 27.045], [1.965, 10.07, 25.043], [0.031, 5.786, 28.988], [0.01, 7.111, 31.037], [1.995, 8.525, 30.85], [1.993, 10.064, 28.992], [3.992, 0.15, 25.016], [3.988, 1.56, 27.004], [6.026, 2.93, 27.024], [5.998, 4.381, 25.043], [3.967, 11.44, 28.985], [3.984, 1.451, 31.042], [5.993, 2.833, 30.877], [6.001, 4.395, 28.995], [3.991, 5.795, 25.018], [3.988, 7.218, 26.995], [5.998, 8.618, 27.02], [6.028, 10.069, 25.045], [3.965, 5.777, 28.967], [3.985, 7.109, 31.02], [5.996, 8.494, 30.848], [5.999, 10.067, 28.985]]}, "run_times": ["r²SCAN+rVV10 relaxation of a strained layer in VASP, 2 runs (32 atoms): 1,266 to 2,662 s each on 16 vCPUs (AMD EPYC, Intel Xeon).", "r²SCAN and HSE06 levels of a strained layer in VASP, 2 runs (32 atoms): 1,365 to 2,656 s each on 16 vCPUs (AMD EPYC).", "r²SCAN levels of a strained layer, without and with spin–orbit coupling, in VASP, 2 runs (32 atoms): 577 to 1,233 s each on 16 vCPUs (AMD EPYC, Intel Xeon).", "r²SCAN relaxation of the superlattice in VASP (128 atoms): 4,120 s on 60 vCPUs (Intel Xeon)."]}